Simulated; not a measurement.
{"formula": "CsC2AsH6Se2", "space_group": "C2/c", "property": "infrared spectrum", "method": {"name": "r²SCAN, from the harmonic vibrations at Γ and the Born charges", "program": "dft", "known_error": "In our tests of r²SCAN on 200 measured infrared and Raman lines of 41 crystals, half of the frequencies were within 1.6% and nine in ten within 7%, soft ones worst, but no intensity was compared with a measurement."}, "notes": ["By symmetry, the optical modes are 17Ag + 19Bg, seen in Raman spectra alone; and 16Au + 17Bu, seen in infrared spectra alone.", "Only a few kinds of bond are examined in naming a mode's motion, so it may also stretch others.", "The lines are at their harmonic, transverse frequencies. Stability away from Γ wasn't calculated. Intensities are areas, averaged over directions and for a mole of the formula as it's written. A relative one has the largest as 100, and is null where symmetry forbids the line. Brackets give the direction of the field that is absorbed. Only the main shares of the kinetic energy are given.", "Harmonic stretches of bonds to H lie several per cent above the real ones.", "The remaining notes are on the crystal's structure and ground state.", "The gap in r²SCAN is typically 20 to 30% too narrow, by our tests."], "values": {"infrared_active_lines": 33, "strongest_line_cm-1": 324, "its_intensity_km_per_mol": 172, "total_intensity_km_per_mol": 622, "highest_polar_longitudinal_frequency_cm-1": 3131, "lines": [{"frequency_cm-1": 21, "symmetry": "Bg", "relative_intensity": null, "raman_active": true, "kinetic_energy": "Cs 50%, Se 39%"}, {"frequency_cm-1": 31, "symmetry": "Ag", "relative_intensity": null, "raman_active": true, "kinetic_energy": "Cs 46%, Se 35%"}, {"frequency_cm-1": 36, "symmetry": "Bu (⊥ b)", "relative_intensity": 0, "raman_active": false, "kinetic_energy": "Se 30%, Cs 27%, C 22%", "motion": "turns C₂H₆AsSe₂ groups"}, {"frequency_cm-1": 40, "symmetry": "Bg", "relative_intensity": null, "raman_active": true, "kinetic_energy": "Cs 51%, Se 32%"}, {"frequency_cm-1": 44, "symmetry": "Bg", "relative_intensity": null, "raman_active": true, "kinetic_energy": "C 40%, Se 36%", "motion": "turns C₂H₆AsSe₂ groups"}, {"frequency_cm-1": 45, "symmetry": "Au (∥ b)", "relative_intensity": 2, "raman_active": false, "kinetic_energy": "Se 67%, Cs 19%", "motion": "turns C₂H₆AsSe₂ groups"}, {"frequency_cm-1": 48, "symmetry": "Bg", "relative_intensity": null, "raman_active": true, "kinetic_energy": "Se 29%, As 28%, C 20%"}, {"frequency_cm-1": 48, "symmetry": "Ag", "relative_intensity": null, "raman_active": true, "kinetic_energy": "Se 69%, Cs 18%", "motion": "turns C₂H₆AsSe₂ groups"}, {"frequency_cm-1": 50, "symmetry": "Bu (⊥ b)", "relative_intensity": 4, "raman_active": false, "kinetic_energy": "Cs 49%, As 17%, C 16%"}, {"frequency_cm-1": 56, "symmetry": "Ag", "relative_intensity": null, "raman_active": true, "kinetic_energy": "Se 43%, Cs 33%, As 15%"}, {"frequency_cm-1": 59, "symmetry": "Bg", "relative_intensity": null, "raman_active": true, "kinetic_energy": "Cs 49%, Se 32%"}, {"frequency_cm-1": 61, "symmetry": "Au (∥ b)", "relative_intensity": 7, "raman_active": false, "kinetic_energy": "Cs 46%, Se 36%"}, {"frequency_cm-1": 65, "symmetry": "Bu (⊥ b)", "relative_intensity": 16, "raman_active": false, "kinetic_energy": "Se 45%, Cs 34%, C 15%"}, {"frequency_cm-1": 68, "symmetry": "Bg", "relative_intensity": null, "raman_active": true, "kinetic_energy": "Se 60%, Cs 33%", "motion": "turns C₂H₆AsSe₂ groups"}, {"frequency_cm-1": 68, "symmetry": "Bu (⊥ b)", "relative_intensity": 11, "raman_active": false, "kinetic_energy": "Se 63%, Cs 22%", "motion": "turns C₂H₆AsSe₂ groups"}, {"frequency_cm-1": 115, "symmetry": "Ag", "relative_intensity": null, "raman_active": true, "kinetic_energy": "Se 76%", "motion": "bends C₂H₆AsSe₂ groups"}, {"frequency_cm-1": 118, "symmetry": "Au (∥ b)", "relative_intensity": 5, "raman_active": false, "kinetic_energy": "Se 77%", "motion": "bends C₂H₆AsSe₂ groups"}, {"frequency_cm-1": 154, "symmetry": "Au (∥ b)", "relative_intensity": 0, "raman_active": false, "kinetic_energy": "C 50%, H 36%", "motion": "bends C₂H₆AsSe₂ groups"}, {"frequency_cm-1": 157, "symmetry": "Ag", "relative_intensity": null, "raman_active": true, "kinetic_energy": "H 47%, C 44%", "motion": "bends C₂H₆AsSe₂ groups"}, {"frequency_cm-1": 165, "symmetry": "Bu (⊥ b)", "relative_intensity": 4, "raman_active": false, "kinetic_energy": "As 33%, C 31%, H 21%", "motion": "bends C₂H₆AsSe₂ groups"}, {"frequency_cm-1": 165, "symmetry": "Bg", "relative_intensity": null, "raman_active": true, "kinetic_energy": "As 31%, C 30%, H 20%", "motion": "bends C₂H₆AsSe₂ groups"}, {"frequency_cm-1": 182, "symmetry": "Bu (⊥ b)", "relative_intensity": 0, "raman_active": false, "kinetic_energy": "H 47%, C 34%", "motion": "bends C₂H₆AsSe₂ groups"}, {"frequency_cm-1": 184, "symmetry": "Au (∥ b)", "relative_intensity": 0, "raman_active": false, "kinetic_energy": "H 88%", "motion": "bends C₂H₆AsSe₂ groups"}, {"frequency_cm-1": 190, "symmetry": "Bg", "relative_intensity": null, "raman_active": true, "kinetic_energy": "H 45%, C 35%", "motion": "bends C₂H₆AsSe₂ groups"}, {"frequency_cm-1": 191, "symmetry": "Bu (⊥ b)", "relative_intensity": 2, "raman_active": false, "kinetic_energy": "H 75%, C 16%", "motion": "bends C₂H₆AsSe₂ groups"}, {"frequency_cm-1": 200, "symmetry": "Ag", "relative_intensity": null, "raman_active": true, "kinetic_energy": "C 51%, H 38%", "motion": "bends C₂H₆AsSe₂ groups"}, {"frequency_cm-1": 207, "symmetry": "Au (∥ b)", "relative_intensity": 0, "raman_active": false, "kinetic_energy": "C 52%, H 34%", "motion": "bends C₂H₆AsSe₂ groups"}, {"frequency_cm-1": 240, "symmetry": "Ag", "relative_intensity": null, "raman_active": true, "kinetic_energy": "H 71%, C 23%", "motion": "bends C₂H₆AsSe₂ groups"}, {"frequency_cm-1": 241, "symmetry": "Bg", "relative_intensity": null, "raman_active": true, "kinetic_energy": "H 77%, C 19%", "motion": "bends C₂H₆AsSe₂ groups"}, {"frequency_cm-1": 282, "symmetry": "Au (∥ b)", "relative_intensity": 16, "raman_active": false, "kinetic_energy": "Se 56%, As 35%", "motion": "stretches As–Se symmetrically"}, {"frequency_cm-1": 284, "symmetry": "Ag", "relative_intensity": null, "raman_active": true, "kinetic_energy": "Se 54%, As 34%", "motion": "stretches As–Se symmetrically"}, {"frequency_cm-1": 324, "symmetry": "Bu (⊥ b)", "relative_intensity": 100, "raman_active": false, "kinetic_energy": "As 61%, Se 38%", "motion": "stretches As–Se antisymmetrically"}, {"frequency_cm-1": 326, "symmetry": "Bg", "relative_intensity": null, "raman_active": true, "kinetic_energy": "As 61%, Se 38%", "motion": "stretches As–Se antisymmetrically"}, {"frequency_cm-1": 587, "symmetry": "Au (∥ b)", "relative_intensity": 21, "raman_active": false, "kinetic_energy": "C 70%, H 16%", "motion": "stretches C–As symmetrically"}, {"frequency_cm-1": 587, "symmetry": "Ag", "relative_intensity": null, "raman_active": true, "kinetic_energy": "C 70%, H 16%", "motion": "stretches C–As symmetrically"}, {"frequency_cm-1": 606, "symmetry": "Bu (⊥ b)", "relative_intensity": 16, "raman_active": false, "kinetic_energy": "C 64%, As 19%, H 17%", "motion": "stretches C–As antisymmetrically"}, {"frequency_cm-1": 607, "symmetry": "Bg", "relative_intensity": null, "raman_active": true, "kinetic_energy": "C 64%, As 19%, H 17%", "motion": "stretches C–As antisymmetrically"}, {"frequency_cm-1": 821, "symmetry": "Bg", "relative_intensity": null, "raman_active": true, "kinetic_energy": "H 83%", "motion": "bends C₂H₆AsSe₂ groups"}, {"frequency_cm-1": 821, "symmetry": "Bu (⊥ b)", "relative_intensity": 3, "raman_active": false, "kinetic_energy": "H 84%", "motion": "bends C₂H₆AsSe₂ groups"}, {"frequency_cm-1": 841, "symmetry": "Ag", "relative_intensity": null, "raman_active": true, "kinetic_energy": "H 83%, C 17%", "motion": "bends C₂H₆AsSe₂ groups"}, {"frequency_cm-1": 845, "symmetry": "Au (∥ b)", "relative_intensity": 2, "raman_active": false, "kinetic_energy": "H 82%, C 18%", "motion": "bends C₂H₆AsSe₂ groups"}, {"frequency_cm-1": 880, "symmetry": "Bg", "relative_intensity": null, "raman_active": true, "kinetic_energy": "H 80%, C 18%", "motion": "bends C₂H₆AsSe₂ groups"}, {"frequency_cm-1": 886, "symmetry": "Bu (⊥ b)", "relative_intensity": 57, "raman_active": false, "kinetic_energy": "H 79%, C 18%", "motion": "bends C₂H₆AsSe₂ groups"}, {"frequency_cm-1": 926, "symmetry": "Ag", "relative_intensity": null, "raman_active": true, "kinetic_energy": "H 79%, C 20%", "motion": "bends C₂H₆AsSe₂ groups"}, {"frequency_cm-1": 928, "symmetry": "Au (∥ b)", "relative_intensity": 25, "raman_active": false, "kinetic_energy": "H 78%, C 20%", "motion": "bends C₂H₆AsSe₂ groups"}, {"frequency_cm-1": 1259, "symmetry": "Bu (⊥ b)", "relative_intensity": 3, "raman_active": false, "kinetic_energy": "H 82%, C 18%", "motion": "bends C₂H₆AsSe₂ groups"}, {"frequency_cm-1": 1265, "symmetry": "Bg", "relative_intensity": null, "raman_active": true, "kinetic_energy": "H 83%, C 17%", "motion": "bends C₂H₆AsSe₂ groups"}, {"frequency_cm-1": 1274, "symmetry": "Au (∥ b)", "relative_intensity": 0, "raman_active": false, "kinetic_energy": "H 83%, C 17%", "motion": "bends C₂H₆AsSe₂ groups"}, {"frequency_cm-1": 1277, "symmetry": "Ag", "relative_intensity": null, "raman_active": true, "kinetic_energy": "H 84%, C 16%", "motion": "bends C₂H₆AsSe₂ groups"}, {"frequency_cm-1": 1433, "symmetry": "Bu (⊥ b)", "relative_intensity": 9, "raman_active": false, "kinetic_energy": "H 95%", "motion": "bends C₂H₆AsSe₂ groups"}, {"frequency_cm-1": 1435, "symmetry": "Ag", "relative_intensity": null, "raman_active": true, "kinetic_energy": "H 95%", "motion": "bends C₂H₆AsSe₂ groups"}, {"frequency_cm-1": 1437, "symmetry": "Au (∥ b)", "relative_intensity": 8, "raman_active": false, "kinetic_energy": "H 96%", "motion": "bends C₂H₆AsSe₂ groups"}, {"frequency_cm-1": 1441, "symmetry": "Bg", "relative_intensity": null, "raman_active": true, "kinetic_energy": "H 95%", "motion": "bends C₂H₆AsSe₂ groups"}, {"frequency_cm-1": 1443, "symmetry": "Au (∥ b)", "relative_intensity": 2, "raman_active": false, "kinetic_energy": "H 96%", "motion": "bends C₂H₆AsSe₂ groups"}, {"frequency_cm-1": 1454, "symmetry": "Bu (⊥ b)", "relative_intensity": 2, "raman_active": false, "kinetic_energy": "H 96%", "motion": "bends C₂H₆AsSe₂ groups"}, {"frequency_cm-1": 1456, "symmetry": "Bg", "relative_intensity": null, "raman_active": true, "kinetic_energy": "H 96%", "motion": "bends C₂H₆AsSe₂ groups"}, {"frequency_cm-1": 1461, "symmetry": "Ag", "relative_intensity": null, "raman_active": true, "kinetic_energy": "H 96%", "motion": "bends C₂H₆AsSe₂ groups"}, {"frequency_cm-1": 3015, "symmetry": "Bg", "relative_intensity": null, "raman_active": true, "kinetic_energy": "H 98%", "motion": "stretches C–H symmetrically"}, {"frequency_cm-1": 3016, "symmetry": "Ag", "relative_intensity": null, "raman_active": true, "kinetic_energy": "H 98%", "motion": "stretches C–H symmetrically"}, {"frequency_cm-1": 3016, "symmetry": "Bu (⊥ b)", "relative_intensity": 15, "raman_active": false, "kinetic_energy": "H 98%", "motion": "stretches C–H symmetrically"}, {"frequency_cm-1": 3017, "symmetry": "Au (∥ b)", "relative_intensity": 0, "raman_active": false, "kinetic_energy": "H 98%", "motion": "stretches C–H symmetrically"}, {"frequency_cm-1": 3124, "symmetry": "Ag", "relative_intensity": null, "raman_active": true, "kinetic_energy": "H 90%", "motion": "stretches C–H antisymmetrically"}, {"frequency_cm-1": 3125, "symmetry": "Au (∥ b)", "relative_intensity": 7, "raman_active": false, "kinetic_energy": "H 90%", "motion": "stretches C–H antisymmetrically"}, {"frequency_cm-1": 3125, "symmetry": "Bg", "relative_intensity": null, "raman_active": true, "kinetic_energy": "H 90%", "motion": "stretches C–H antisymmetrically"}, {"frequency_cm-1": 3125, "symmetry": "Bu (⊥ b)", "relative_intensity": 9, "raman_active": false, "kinetic_energy": "H 90%", "motion": "stretches C–H antisymmetrically"}, {"frequency_cm-1": 3131, "symmetry": "Au (∥ b)", "relative_intensity": 4, "raman_active": false, "kinetic_energy": "H 90%", "motion": "stretches C–H antisymmetrically"}, {"frequency_cm-1": 3131, "symmetry": "Bu (⊥ b)", "relative_intensity": 10, "raman_active": false, "kinetic_energy": "H 90%", "motion": "stretches C–H antisymmetrically"}, {"frequency_cm-1": 3132, "symmetry": "Ag", "relative_intensity": null, "raman_active": true, "kinetic_energy": "H 90%", "motion": "stretches C–H antisymmetrically"}, {"frequency_cm-1": 3132, "symmetry": "Bg", "relative_intensity": null, "raman_active": true, "kinetic_energy": "H 90%", "motion": "stretches C–H antisymmetrically"}]}, "structure": {"cell": {"a": 9.955, "b": 10.143, "c": 9.826, "beta": 116.33}, "sites": [["Cs", "4e", 0, 0.1084, 0.25], ["C", "8f", 0.1338, 0.4451, 0.9064], ["As", "4e", 0, 0.6729, 0.25], ["H", "8f", 0.0676, 0.4812, 0.4304], ["H", "8f", 0.1996, 0.3876, 1.0081], ["H", "8f", 0.2058, 0.4925, 0.8636], ["Se", "8f", 0.137, 0.2102, 0.6574]], "relaxed_in": "r²SCAN", "starting_structure": "a measured one from the Crystallography Open Database"}, "ground_state": {"method": "r²SCAN", "program": "dft", "energy_above_hull_meV_per_atom": 70, "magnetic_order": "none"}, "notes_on_the_results": {"notes": ["The Born charges, as means over directions and each element's atoms, are 1.27 for Cs, −0.48 for C, 1.97 for As, 0.05 for H and −1.28 for Se. A line's dipole needn't follow from the mean Born charges, since their principal values run from 1.12 to 3.11 for As and from −1.92 to −0.91 for Se."]}, "run_times": {"this_property": ["r²SCAN DFPT Γ-point phonons, permittivity and Born charges with their ground state (24 atoms, 32 k-points, further k-points of its own for the field's response): 62 s on 16 vCPUs (AMD EPYC)."]}}